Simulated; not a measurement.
{"formula": "Mg(BF4)2", "space_group": "C2/m", "property": "phonon spectrum", "method": {"name": "harmonic phonons by finite displacements in r²SCAN+rVV10", "program": "The DFT code for the forces and phonopy 4.13 for the interpolation, with our own scripts for the force constants and sums", "known_error": "In our tests of r²SCAN on insulators without moments, the highest optical frequency at Γ, without any longitudinal shift, was typically 1.3% from the measured one (91 crystals) and the entropy at 298 K 1.2% (62), with nine in ten within about 6 and 4%, but one soft polar mode was 30% too low."}, "notes": ["The force constants are from frozen waves at 9 distinct wavevectors, on a superlattice that is at least 11 Å across.", "The LO–TO splitting is from Born charges and ε∞ found by perturbation theory with r²SCAN.", "The optical frequencies at Γ are without the shift of the longitudinal modes.", "The sums over the modes are given whether or not the crystal survives to each temperature, and leave out anharmonicity and thermal expansion.", "An instability between the calculated wavevectors could be missed, as could a weak one to a uniform strain.", "The Debye temperature is that of a Debye spectrum with the same mean frequency, and can lie far from the usual one, which rests on the sound waves.", "The dispersion's lines are in the reciprocal axes of the conventional cell, and run from Γ up to the wave that doubles the primitive cell. A point with * is interpolated, which is least sure for the lowest branches, and can make a real mode imaginary. At ζ = 0 the longitudinal modes have their shift for that direction.", "Wavevectors q are in the reciprocal axes of the conventional cell.", "The remaining notes are on the crystal's structure and ground state.", "The gap of a halide in r²SCAN+rVV10 is typically 25 to 35% too narrow, by our tests."], "caution": "Some of these results are doubtful; see the notes after them.", "values": {"has_imaginary_modes": null, "highest_frequency_cm-1": 1346, "optical_frequencies_at_gamma_cm-1": [76, 98, 105, 134, 146, 166, 170, 202, 213, 283, 324, 332, 343, 380, 399, 464, 495, 506, 513, 521, 586, 592, 769, 770, 941, 954, 966, 981, 1230, 1246], "highest_longitudinal_frequency_at_gamma_cm-1": 1343, "frequencies_at_zone_boundary_cm-1": {"q = (0, 0, 1/2)": [16, 68, 78, 87, 112, 130, 136, 139, 150, 180, 191, 220, 277, 312, 314, 359, 383, 427, 467, 488, 511, 515, 531, 570, 605, 765, 772, 951, 954, 990, 1118, 1233, 1239], "q = (1, 0, 0)": [29, 64, 74, 88, 104, 107, 146, 150, 155, 157, 202, 218, 273, 327, 331, 338, 411, 415, 461, 495, 505, 517, 524, 589, 598, 772, 772, 915, 952, 979, 1002, 1217, 1345], "q = (1/2, 1/2, 0)": [35, 57, 73, 81, 108, 108, 138, 148, 154, 164, 198, 220, 281, 325, 329, 342, 392, 407, 461, 501, 503, 517, 519, 590, 590, 770, 771, 943, 972, 976, 1012, 1262, 1263], "q = (1, 0, 1/2)": [50, 75, 86, 95, 111, 134, 138, 150, 158, 171, 192, 217, 272, 314, 329, 345, 378, 418, 469, 495, 507, 508, 530, 583, 586, 768, 769, 954, 956, 1025, 1035, 1253, 1266], "q = (1/2, 1/2, 1/2)": [50, 69, 89, 95, 103, 133, 141, 144, 149, 179, 187, 219, 277, 314, 330, 345, 379, 422, 467, 499, 506, 509, 529, 576, 593, 766, 770, 941, 952, 1028, 1069, 1232, 1256]}, "dispersion_cm-1": {"(ζ, 0, 0)": {"ζ = 0": [0, 0, 0, 76, 98, 105, 134, 146, 166, 170, 202, 213, 283, 324, 333, 343, 399, 422, 469, 495, 506, 521, 521, 592, 595, 770, 777, 941, 954, 966, 981, 1230, 1346], "ζ = 1/2*": [27, 51, 59, 67, 103, 109, 140, 152, 157, 164, 203, 215, 278, 325, 333, 341, 403, 419, 463, 496, 505, 517, 525, 590, 597, 770, 776, 924, 952, 982, 987, 1224, 1346], "ζ = 1": [29, 64, 74, 88, 104, 107, 146, 150, 155, 157, 202, 218, 273, 327, 331, 338, 411, 415, 461, 495, 505, 517, 524, 589, 598, 772, 772, 915, 952, 979, 1002, 1217, 1345]}, "(0, ζ, 0)": {"ζ = 0": [0, 0, 0, 98, 103, 105, 146, 146, 166, 170, 202, 213, 287, 324, 332, 343, 380, 399, 464, 500, 506, 513, 521, 586, 592, 769, 770, 954, 966, 981, 1061, 1230, 1246], "ζ = 1/2*": [51, 62, 64, 79, 108, 110, 141, 150, 153, 163, 201, 216, 282, 320, 334, 340, 390, 407, 462, 501, 503, 517, 519, 591, 591, 770, 771, 950, 951, 984, 1033, 1229, 1281], "ζ = 1": [29, 64, 74, 88, 104, 107, 146, 150, 155, 157, 202, 218, 273, 327, 331, 338, 411, 415, 461, 495, 505, 517, 524, 589, 598, 772, 772, 915, 952, 979, 1002, 1217, 1345]}, "(0, 0, ζ)": {"ζ = 0": [0, 0, 0, 76, 98, 105, 134, 146, 166, 171, 202, 213, 283, 324, 343, 371, 381, 399, 495, 495, 506, 519, 521, 586, 592, 770, 771, 941, 954, 966, 1114, 1230, 1254], "ζ = 1/4*": [36, 44, 61, 98, 98, 119, 123, 142, 158, 173, 194, 217, 280, 317, 342, 353, 377, 418, 479, 491, 510, 512, 533, 578, 601, 767, 772, 945, 962, 974, 1116, 1229, 1249], "ζ = 1/2": [16, 68, 78, 87, 112, 130, 136, 139, 150, 180, 191, 220, 277, 312, 314, 359, 383, 427, 467, 488, 511, 515, 531, 570, 605, 765, 772, 951, 954, 990, 1118, 1233, 1239]}}, "density_of_states": {"bin_width_cm-1": 100, "percent_of_modes": [12, 21, 6, 12, 9, 15, 0, 6, 0, 8, 4, 0, 5, 1]}, "mean_frequency_cm-1": 463, "mean_frequency_by_element_cm-1": {"Mg": 303, "B": 904, "F": 372}, "debye_temperature_of_the_mean_frequency_K": 888, "widest_gap_cm-1": 160, "branch_groups": [{"branches": 11, "range_cm-1": [0, 203], "kinetic_energy_percent": {"F": 86}}, {"branches": 1, "range_cm-1": [213, 220], "kinetic_energy_percent": {"F": 96}}, {"branches": 1, "range_cm-1": [272, 287], "kinetic_energy_percent": {"F": 53, "Mg": 41}}, {"branches": 5, "range_cm-1": [312, 429], "kinetic_energy_percent": {"F": 77, "Mg": 22}}, {"branches": 5, "range_cm-1": [461, 534], "kinetic_energy_percent": {"F": 84, "Mg": 10}}, {"branches": 2, "range_cm-1": [570, 605], "kinetic_energy_percent": {"F": 91}}, {"branches": 2, "range_cm-1": [765, 777], "kinetic_energy_percent": {"F": 98}}, {"branches": 4, "range_cm-1": [915, 1123], "kinetic_energy_percent": {"B": 80, "F": 20}}, {"branches": 2, "range_cm-1": [1217, 1346], "kinetic_energy_percent": {"B": 76, "F": 23}}], "zero_point_energy_meV_per_atom": 86.1, "vibrational_free_energy_meV_per_atom": {"50 K": 86, "100 K": 84, "200 K": 73, "298 K": 57, "600 K": -27, "1000 K": -190}, "vibrational_entropy_J_per_K_mol_atoms": {"50 K": 2.2, "100 K": 6.1, "200 K": 13.4, "298 K": 19.4, "600 K": 33.0, "1000 K": 44.6}, "isochoric_heat_capacity_J_per_K_mol_atoms": {"50 K": 3.8, "100 K": 7.8, "200 K": 13.3, "298 K": 16.8, "600 K": 21.7, "1000 K": 23.6}, "isochoric_specific_heat_at_298_K_J_per_g_K": 0.934, "mean_on_site_force_constant_N_per_m": {"Mg": 174, "B": 602, "F": 238}, "rms_displacement_along_one_axis_at_298_K_Å": null, "rms_displacement_along_one_axis_at_0_K_Å": null, "rms_displacement_by_axis_at_298_K_Å": null}, "structure": {"cell": {"a": 9.257, "b": 5.852, "c": 4.64, "beta": 100.54}, "sites": [["Mg", "2a", 0, 0, 0], ["B", "4i", 0.1965, 0, 0.6639], ["F", "4i", 0.1537, 0, 0.3534], ["F", "4i", 0.3435, 0, 0.7425], ["F", "8j", 0.1273, 0.1894, 0.7775]], "relaxed_in": "r²SCAN+rVV10", "starting_structure": "a calculated one from the Alexandria database"}, "ground_state": {"method": "r²SCAN+rVV10", "program": "dft", "energy_above_hull_meV_per_atom": 62, "magnetic_order": "none"}, "notes_on_the_results": {"notes": ["The mode of 16 cm⁻¹ at q = (0, 0, 1/2) is within the calculation's noise of zero, and so might be imaginary.", "The zone's boundary is listed only where a wave doubles the cell. The softest mode there has 55% of its kinetic energy on F and 44% on Mg. Mg moves furthest.", "A mode at Γ or on the zone's boundary is too soft, beside the calculation's noise, to be sure of its frequency or that it's real, so the displacements are unsettled and may be far off, and the sums at 50 to 200 K are less sure than the rest.", "The remaining notes are on the crystal's structure and ground state.", "The crystal lies 62 meV per atom above another structure of this formula, one built by analogy with a form of BaB₂F₈, in space group P-3m1."]}, "run_times": {"this_property": ["r²SCAN+rVV10 single point, 23 runs (11 atoms, 96 k-points): 8 to 12 s each on 4 vCPUs (AMD EPYC), summing to 4.0 min.", "r²SCAN+rVV10 single point, 106 runs: from 5 s (22 atoms, 48 k-points) to 17 s (44 atoms, 24 k-points) on 16 vCPUs (AMD EPYC), summing to 17 min.", "r²SCAN DFPT permittivity and Born charges with their ground state (11 atoms, 72 k-points, further k-points of its own for the field's response): 8 s on 16 vCPUs (AMD EPYC).", "phonopy, phonon spectrum and thermal properties from given force constants (11 atoms): 4 s on 4 vCPUs (AMD EPYC).", "phonopy, phonon density of states from given force constants (11 atoms): 3 s on 4 vCPUs (AMD EPYC).", "phonopy, phonon dispersion from given force constants (11 atoms): 1 s on 4 vCPUs (AMD EPYC).", "Together these used 4.9 vCPU-hours."]}}